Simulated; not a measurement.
{"material": "amorphous SiO₂/largely crystalline HfO₂ with an oxide layer of 75% Mo and 25% Sc", "family": "dipole layers between amorphous silica and largely crystalline hafnia", "design": {"dopant": "Sc", "codopant": "Mo", "share": 75}, "added_cations_1e14_per_cm2": {"Mo": 5.44, "Sc": 1.81}, "method": "Learned potentials made this structure. NEP89 quenched the two films, and PET-MAD relaxed them, and then, with every mass set to 25 u, melted the middle of the stack at 5000 K, held it at 3200 K for 4.5 ps, cooled it to 1400 K in 9 ps and then to 100 K, and relaxed it. r²SCAN at 500 eV (PAW, Γ point, dipole correction) then relaxed it for up to 12 steps, towards 0.12 eV/Å. Atoms tagged 0 stayed where the potentials put them, and those tagged 2 moved as one body. The undoped stacks' and crystalline oxides' values were calculated beforehand in the DFT code, with the same PAW files. A threshold shift is the vacuum step of a blank, which is the same stack with a layer of HfO₂, less this stack's.", "check_against_measurements": "This method missed its check: for six elements, differences between mean shifts were 0.32 V off, where 0.25 was allowed and predicting no change gives 0.44. That supports a large change's direction, and not its size. The other quantities are unchecked. No measured shift was compared for Mo. Measured with Sc alone, in other stacks: −0.05 V for a whole film of its oxide, with fixed charge taken out (Adachi et al., ECS Transactions 11(4), 157, 2007).", "limits": "There is no silicon channel, gate metal or fixed charge, and the layer was put at the interface by hand. The potentials have no explicit long-range electrostatics. PET-MAD's energies favour large dipoles more than r²SCAN's do, so it probably exaggerates differences between layers. The slab's free faces can set its gap. The melt's height is fixed by an assumed volume for each oxide, which the added thickness mostly repeats.", "note": "This is one small glass. Its step scatters from glass to glass by 0.6 to 1.2 V, depending on the layer, so only the mean of many is a prediction. A state's shares are as the DFT code divides it among the atoms, and another division would give other shares.", "zero_of_the_shifts": "The blank only adds HfO₂ to HfO₂, which should shift nothing, yet its vacuum step lies 0.26 ± 0.05 V from that of the stack with no layer, for an unknown cause. So the zero of these shifts is unsure by about that much, and those from the blank were mostly more negative than the measured ones. This layer's mean shift is negative from the blank and positive from the stack with no layer, so the calculation doesn't show which way it moves a threshold.", "threshold_shift_of_all_cells_V": {"mean": -0.142, "standard_error": 0.07, "cells": 127, "mean_from_the_stack_with_no_layer": 0.121}, "r2SCAN": {"vacuum_step_hafnia_less_silica_eV": -0.305, "slab_gap_eV": 2.427, "highest_filled_state_shares": {"O": 0.95, "Si": 0.0, "Hf": 0.05, "Sc": 0.0, "Mo": 0.0}, "lowest_empty_state_shares": {"O": 0.35, "Si": 0.01, "Hf": 0.0, "Sc": 0.03, "Mo": 0.61}, "threshold_shift_V": -1.385, "largest_force_left_eV_per_angstrom": 0.104, "dopants": {"Mo": {"effective_coordination_number": 3.78, "oxygen_bond_angstrom": 1.776, "share_of_its_oxygens_on_Si": 0.17, "share_of_its_oxygens_on_Hf": 0.29}, "Sc": {"effective_coordination_number": 5.49, "oxygen_bond_angstrom": 2.101, "share_of_its_oxygens_on_Si": 0.0, "share_of_its_oxygens_on_Hf": 0.55}}, "Si_O_Si_bridges": 46, "oxygens_on_one_Si": 4, "O_O_bonds": 0}, "structure_from_the_learned_potentials": {"cell_angstrom": [10.5, 10.5, 30.0], "elements": "O O O O O O O O O Si O O Si Si O Si Si Si O O O O O O O Si O O O O O Si O O O O O O O O O O Si Si Si O Si O O O Si O O O Si Si O O Si Si Si O Si O Si Si O O Si O Si Si O Hf O O O O O O O Hf Hf O O O Hf Hf O Hf O O O Hf Hf O Hf O O O Hf O O O O O O Hf O O O O Hf O O Hf O Hf Hf O O O O Hf O Hf O O O O O Hf O Hf Hf O Hf Hf O Hf O Hf O O O O O O O Sc O O Mo O Mo O O O Mo Sc O O O O O O Mo O Mo Mo O O O", "tags": "10010001001010111010110111011000110111100011001000000010111011111011000022212112122111212112221111111212121121222111112212211211122222122122212211111111111111111111111111111", "positions_angstrom": [[2.408, 2.518, 10.213], [7.977, 2.748, 6.752], [0.426, 9.484, 7.334], [2.764, 9.514, 12.355], [2.584, 2.646, 5.624], [4.185, 0.449, 6.085], [9.515, 9.741, 5.147], [1.632, 5.642, 9.775], [2.039, 4.202, 7.65], [7.746, 1.691, 7.947], [1.599, 1.543, 12.554], [6.371, 1.012, 7.49], [2.446, 1.146, 9.36], [0.568, 9.525, 5.708], [6.2, 3.91, 12.459], [5.281, 4.981, 9.565], [1.474, 5.71, 11.381], [9.56, 9.828, 8.122], [6.352, 10.03, 10.116], [1.297, 8.131, 5.21], [8.549, 6.224, 9.973], [3.833, 0.371, 9.668], [8.597, 4.931, 5.51], [1.54, 8.409, 10.325], [7.488, 1.958, 9.545], [2.312, 2.796, 11.82], [0.085, 3.268, 6.122], [7.873, 5.837, 12.453], [5.679, 5.932, 10.86], [8.351, 9.051, 7.366], [9.152, 0.88, 7.952], [5.559, 10.349, 6.743], [8.831, 8.128, 11.911], [10.48, 6.174, 11.775], [2.138, 6.81, 7.386], [1.118, 0.415, 9.896], [9.631, 9.32, 9.65], [5.805, 1.517, 11.59], [1.626, 4.236, 12.023], [9.245, 4.48, 8.094], [2.243, 1.184, 7.776], [7.773, 6.522, 7.461], [8.949, 6.564, 11.5], [2.855, 8.262, 11.291], [9.147, 3.828, 6.586], [1.614, 5.299, 5.327], [5.156, 2.966, 11.694], [8.038, 7.598, 5.124], [1.598, 0.23, 5.374], [6.657, 4.666, 8.721], [1.607, 3.85, 6.132], [4.051, 5.562, 8.644], [10.165, 6.702, 6.49], [6.602, 9.758, 5.604], [6.978, 0.913, 10.688], [1.216, 6.734, 6.051], [3.775, 2.864, 12.496], [5.49, 6.136, 13.595], [4.885, 9.634, 9.537], [2.69, 1.112, 6.207], [6.294, 5.515, 12.33], [2.618, 6.774, 11.92], [0.466, 9.592, 10.502], [4.206, 8.422, 10.399], [1.548, 10.472, 12.902], [8.066, 5.465, 8.642], [4.855, 3.563, 10.209], [8.223, 0.565, 11.681], [8.619, 6.443, 6.088], [5.19, 9.317, 7.975], [2.451, 5.576, 8.398], [8.099, 9.102, 5.754], [5.514, 3.948, 23.058], [4.044, 7.448, 24.445], [2.748, 2.201, 24.82], [1.653, 5.704, 21.181], [5.191, 9.198, 24.871], [1.618, 0.472, 19.33], [9.448, 5.694, 20.965], [8.044, 3.949, 22.868], [5.901, 0.47, 15.196], [6.63, 5.698, 23.349], [1.38, 2.201, 23.346], [0.656, 5.417, 17.354], [6.91, 2.221, 21.209], [4.133, 9.187, 21.06], [1.381, 9.2, 23.343], [0.456, 5.716, 19.471], [10.442, 2.198, 24.872], [5.554, 9.265, 19.604], [7.027, 3.813, 19.119], [2.749, 9.203, 24.818], [2.748, 5.704, 24.819], [4.044, 0.448, 24.448], [8.352, 3.942, 20.694], [6.922, 0.477, 19.255], [3.052, 3.957, 20.766], [6.26, 7.532, 15.673], [0.266, 2.221, 17.279], [4.136, 2.222, 21.087], [5.596, 5.651, 19.448], [2.794, 7.45, 22.861], [1.631, 9.178, 21.199], [5.189, 5.697, 24.871], [1.771, 7.473, 19.237], [7.998, 5.701, 24.825], [9.437, 2.16, 20.89], [0.457, 2.23, 19.499], [0.264, 3.95, 23.059], [6.919, 9.145, 21.165], [0.265, 7.45, 23.058], [10.442, 9.2, 24.871], [9.295, 7.449, 24.451], [2.971, 8.242, 15.922], [4.617, 7.44, 19.268], [5.559, 2.173, 19.638], [9.458, 9.238, 20.91], [0.49, 9.146, 19.477], [4.043, 3.947, 24.449], [8.044, 0.45, 22.866], [6.916, 5.741, 21.021], [8.0, 2.201, 24.826], [8.046, 7.448, 22.867], [2.995, 0.459, 20.792], [8.011, 9.538, 16.869], [6.631, 2.2, 23.351], [4.43, 0.466, 19.355], [9.625, 0.409, 18.981], [0.794, 3.889, 15.034], [2.794, 0.45, 22.862], [5.516, 0.45, 23.059], [9.297, 0.448, 24.449], [0.265, 0.45, 23.055], [1.379, 5.701, 23.345], [3.09, 7.426, 20.752], [5.191, 2.198, 24.875], [6.632, 9.199, 23.348], [8.305, 0.442, 20.712], [5.518, 7.448, 23.058], [9.294, 3.949, 24.452], [8.0, 9.202, 24.824], [8.392, 7.459, 20.714], [2.791, 3.95, 22.864], [10.441, 5.7, 24.873], [7.145, 7.635, 18.971], [8.75, 6.959, 16.627], [9.72, 3.974, 19.14], [6.224, 5.688, 17.334], [3.203, 0.34, 16.729], [7.08, 3.594, 17.048], [9.071, 10.073, 14.382], [1.626, 2.206, 21.23], [5.399, 5.728, 15.459], [4.182, 5.682, 20.985], [8.318, 9.635, 12.892], [7.956, 1.609, 16.716], [5.604, 2.05, 17.465], [9.782, 7.442, 19.195], [2.127, 9.683, 16.125], [9.586, 0.459, 16.991], [4.514, 3.944, 19.238], [5.984, 4.063, 15.362], [0.226, 9.885, 12.101], [1.712, 3.889, 19.287], [6.734, 9.245, 13.268], [1.413, 10.307, 14.494], [7.38, 7.801, 17.06], [0.636, 9.503, 17.239], [0.049, 3.963, 16.54], [6.358, 0.502, 16.802], [5.632, 9.458, 17.488], [8.813, 4.188, 16.227], [3.778, 5.637, 15.834]]}, "structure_after_r2SCAN": {"cell_angstrom": [10.5, 10.5, 30.0], "elements": "O O O O O O O O O Si O O Si Si O Si Si Si O O O O O O O Si O O O O O Si O O O O O O O O O O Si Si Si O Si O O O Si O O O Si Si O O Si Si Si O Si O Si Si O O Si O Si Si O Hf O O O O O O O Hf Hf O O O Hf Hf O Hf O O O Hf Hf O Hf O O O Hf O O O O O O Hf O O O O Hf O O Hf O Hf Hf O O O O Hf O Hf O O O O O Hf O Hf Hf O Hf Hf O Hf O Hf O O O O O O O Sc O O Mo O Mo O O O Mo Sc O O O O O O Mo O Mo Mo O O O", "tags": "10010001001010111010110111011000110111100011001000000010111011111011000022212112122111212112221111111212121121222111112212211211122222122122212211111111111111111111111111111", "positions_angstrom": [[2.425, 2.486, 10.235], [7.977, 2.748, 6.752], [0.426, 9.484, 7.334], [2.787, 9.476, 12.3], [2.584, 2.646, 5.624], [4.185, 0.449, 6.085], [9.515, 9.741, 5.147], [1.62, 5.617, 9.768], [2.039, 4.202, 7.65], [7.746, 1.691, 7.947], [1.705, 1.501, 12.604], [6.371, 1.012, 7.49], [2.452, 1.132, 9.36], [0.568, 9.525, 5.708], [6.289, 3.904, 12.363], [5.278, 4.969, 9.551], [1.458, 5.664, 11.38], [9.56, 9.828, 8.122], [6.336, 9.997, 10.136], [1.297, 8.131, 5.21], [8.544, 6.223, 9.982], [3.835, 0.352, 9.664], [8.597, 4.931, 5.51], [1.511, 8.379, 10.312], [7.484, 1.928, 9.551], [2.353, 2.774, 11.841], [0.085, 3.268, 6.122], [7.813, 5.932, 12.47], [5.665, 5.933, 10.82], [8.351, 9.051, 7.366], [9.152, 0.88, 7.952], [5.559, 10.349, 6.743], [8.928, 8.134, 11.954], [10.457, 6.097, 11.779], [2.138, 6.81, 7.386], [1.119, 0.394, 9.863], [9.619, 9.317, 9.646], [5.806, 1.497, 11.596], [1.628, 4.195, 12.018], [9.245, 4.48, 8.094], [2.243, 1.184, 7.776], [7.773, 6.522, 7.461], [8.944, 6.564, 11.519], [2.841, 8.217, 11.256], [9.147, 3.828, 6.586], [1.614, 5.299, 5.327], [5.195, 2.966, 11.667], [8.038, 7.598, 5.124], [1.598, 0.23, 5.374], [6.657, 4.666, 8.721], [1.607, 3.85, 6.132], [4.051, 5.562, 8.644], [10.165, 6.702, 6.49], [6.602, 9.758, 5.604], [6.969, 0.881, 10.692], [1.216, 6.734, 6.051], [3.823, 2.924, 12.485], [5.309, 6.073, 13.462], [4.874, 9.61, 9.537], [2.69, 1.112, 6.207], [6.262, 5.52, 12.296], [2.6, 6.738, 11.897], [0.462, 9.584, 10.486], [4.181, 8.374, 10.344], [1.585, 10.422, 12.884], [8.066, 5.465, 8.642], [4.871, 3.534, 10.173], [8.218, 0.533, 11.686], [8.619, 6.443, 6.088], [5.19, 9.317, 7.975], [2.451, 5.576, 8.398], [8.099, 9.102, 5.754], [4.921, 3.878, 22.873], [3.451, 7.379, 24.26], [2.155, 2.132, 24.635], [1.061, 5.632, 20.987], [4.598, 9.128, 24.686], [1.034, 0.406, 19.157], [8.856, 5.624, 20.78], [7.45, 3.88, 22.683], [5.348, 0.373, 15.048], [6.037, 5.628, 23.163], [0.786, 2.132, 23.16], [0.082, 5.372, 17.172], [6.324, 2.151, 21.02], [3.54, 9.116, 20.881], [0.788, 9.13, 23.158], [-0.144, 5.654, 19.286], [9.849, 2.128, 24.687], [4.963, 9.19, 19.435], [6.432, 3.745, 18.939], [2.156, 9.133, 24.632], [2.154, 5.635, 24.634], [3.451, 0.379, 24.263], [7.764, 3.875, 20.51], [6.343, 0.415, 19.051], [2.449, 3.884, 20.58], [5.597, 7.483, 15.559], [-0.302, 2.161, 17.084], [3.549, 2.157, 20.912], [4.985, 5.57, 19.277], [2.201, 7.38, 22.675], [1.038, 9.113, 21.014], [4.596, 5.628, 24.685], [1.165, 7.412, 19.061], [7.405, 5.632, 24.639], [8.848, 2.091, 20.701], [-0.136, 2.157, 19.315], [-0.329, 3.881, 22.873], [6.328, 9.076, 20.973], [-0.328, 7.381, 22.872], [9.849, 9.13, 24.686], [8.702, 7.38, 24.265], [2.629, 8.153, 16.256], [4.021, 7.369, 19.095], [4.966, 2.109, 19.467], [8.862, 9.175, 20.736], [-0.116, 9.085, 19.31], [3.45, 3.878, 24.263], [7.451, 0.38, 22.681], [6.325, 5.679, 20.828], [7.407, 2.132, 24.64], [7.452, 7.379, 22.681], [2.406, 0.391, 20.617], [7.465, 9.485, 16.64], [6.038, 2.131, 23.165], [3.855, 0.396, 19.193], [9.036, 0.338, 18.786], [0.22, 3.858, 14.85], [2.2, 0.381, 22.677], [4.923, 0.381, 22.873], [8.703, 0.379, 24.264], [-0.328, 0.38, 22.869], [0.786, 5.632, 23.159], [2.493, 7.359, 20.568], [4.597, 2.129, 24.69], [6.039, 9.13, 23.163], [7.717, 0.378, 20.519], [4.925, 7.379, 22.872], [8.701, 3.88, 24.267], [7.406, 9.133, 24.638], [7.798, 7.389, 20.537], [2.198, 3.881, 22.679], [9.848, 5.631, 24.688], [6.55, 7.567, 18.769], [8.101, 6.883, 16.428], [9.117, 3.905, 18.944], [5.566, 5.56, 17.145], [2.716, 0.313, 16.773], [6.528, 3.506, 16.881], [9.065, 10.164, 14.427], [1.034, 2.144, 21.037], [4.893, 5.613, 15.282], [3.589, 5.61, 20.803], [8.374, 9.642, 12.92], [7.394, 1.536, 16.542], [5.032, 2.001, 17.282], [9.173, 7.379, 19.014], [1.738, 9.577, 16.176], [9.06, 0.389, 16.767], [3.908, 3.867, 19.058], [5.464, 3.943, 15.165], [0.235, 9.92, 12.07], [1.113, 3.816, 19.093], [6.808, 9.211, 13.301], [1.347, 10.094, 14.418], [6.773, 7.791, 16.88], [0.11, 9.448, 17.086], [-0.515, 3.909, 16.364], [5.799, 0.45, 16.657], [5.107, 9.373, 17.32], [8.248, 4.126, 16.052], [3.226, 5.547, 15.354]]}, "run_times": ["melt and quench of 2 cells with the learned potential PET-MAD, 64 runs (173 atoms): 3,276 to 6,754 s each on 4 vCPUs (AMD EPYC).", "r²SCAN relaxation, 128 runs (173 atoms): 110 to 1,056 s each on 16 vCPUs (AMD EPYC, Intel Xeon).", "HSE06 single point, 4 runs (173 atoms): 512 to 878 s each on 16 vCPUs (AMD EPYC, Intel Xeon)."]}